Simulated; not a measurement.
{"step": "cyclo[C(CHCH)CCCHCH]* + O* → cyclo[C(CHC)CCCHCH]* + OH*", "face": "Ru(10-15)", "about": "Part of a network of reactions for the thermal atomic layer deposition of Ru on itself. The slab was cut from the crystal at rev-vdW-DF2's lattice (a = 2.711, c = 4.276 Å), and is 7.2 Å thick, with its lowest 50% of atoms held. It has narrow (0001) terraces, between steps of both close-packed sorts. In rev-vdW-DF2's tests of this slab with Cl, CO and an adatom, a finer k-mesh than the energies' moved an energy of adsorption by up to 0.01 eV (0.6%), a wider cell (where the site was the same) by 0.01 eV (0.6%), and more held layers by 0.13 eV (7.0%), where the percentages are of those energies' mean size.", "method": "Plane-wave PAW DFT in our DFT code. rev-vdW-DF2 made the structures and vibrations, from starts that learned potentials proposed, and r²SCAN+rVV10, optB88-vdW and RPBE are single points on those structures. optB88-vdW is close kin to rev-vdW-DF2, so their agreement shows little, and RPBE has no dispersion, so it binds large fragments too weakly. A star marks what is adsorbed. Each fragment is alone in its cell on a clean face, where a film that grows is crowded and rough. Energies are electronic, with no zero-point energy unless they say so. The slab is Ru80, with its lowest 40 atoms held, in a cell of 1.35 nm² by 22.5 Å, with a dipole correction. Its k-mesh is 2×2 shifted for structures and 3×3 for energies, which are extrapolated from a Gaussian smearing of 0.2 eV. Each energy had a search for lower electronic states. rev-vdW-DF2's also tested for a magnet, and the other methods have spin only where it found one. Wavenumbers are with the slab held still, so by the reduced mass the stretch of a bond to one of its atoms is too low, by up to about half where that atom is much the lighter. Reactants and products are each at their lowest found, and apart, from runs that aren't among those timed here. Atoms count as bonded within 1.22 times the sum of their covalent radii plus 0.1 Å, and hollows of different stacking aren't told apart.", "search": "The learned potential PET-MAD began 18 scans and 40 guesses with the bonds half made, and refined the lowest, which it also tried at 24 other places. Another learned potential climbed from 32 copies of the lowest tops. DFT tried 4 of the lowest paths, and a lower one may exist. Moves between sites and conformers are taken to be faster than the step. One calculator jumped between all these structures, which is the likely cause of any warning on its trajectory's energy.", "known_errors": ["Against 15 barriers of small molecules on Ru, Rh, Ir and NiAl, derived from measurements (three are those of functionals that match molecular beams, one of them RPBE), the mean absolute error was 0.41 eV (46% of the mean size) in rev-vdW-DF2, 0.50 (55%) in r²SCAN+rVV10, 0.35 (39%) in optB88-vdW and 0.16 (18%) in RPBE. On average rev-vdW-DF2 put the 7 from the gas 0.56 eV (77%) too low, the 5 splittings on the surface 0.29 eV (31%) too low and the 3 recombinations 0.28 eV (22%) too high. In rev-vdW-DF2, 29 differences between them of over 0.2 eV (0.87 on average) were 58% off, and 86% had the right sign. So rev-vdW-DF2 missed our pass mark (0.2 eV and 25%, with differences under 50% off and 85% right in sign). RPBE met it. Trends between faces are barely tested. No measured case had a halogen, a precursor or a large ligand, or was on Mo or a silicide.", "A random 162 steps were searched again on PET-MAD alone, about three times as hard and from another seed. In rev-vdW-DF2 its top was over 0.1 eV lower (about 14% of a typical barrier) in 24, and that much higher in 11. Only 10 of the lower ones were converged saddles that lead to the products, and those were at most 0.5 eV lower.", "As a test of the program alone, VASP made r²SCAN+rVV10 single points on the same structures for 1099 steps of smaller fragments without spin. Its barriers differed from our DFT code's by a mean 0.004 eV (0.6% of their mean size), and by at most 0.03."], "outcome": "The top is a saddle that was converged on DFT's forces, with a negative curvature along its mode. DFT relaxations from its two sides gave the structures before and after it. Those could stop at 0.05 eV/Å, so either may be a shelf and no true minimum.", "top_above_the_reactants_eV": {"rev-vdW-DF2": 1.41, "r²SCAN+rVV10": 1.57, "optB88-vdW": 1.39, "RPBE": 1.44, "range": "0.18 eV, 12% of their mean size (0.18 eV without RPBE)"}, "reaction_energy_eV": {"rev-vdW-DF2": 0.16, "r²SCAN+rVV10": 0.23, "optB88-vdW": 0.15, "RPBE": 0.01, "range": "0.22 eV, 160% of their mean size (0.08 eV without RPBE)", "signs": "too near zero to tell"}, "rates": {"about": "By transition-state theory, at kT/h over the highest in free energy of the top and the two sides, with no tunnelling, diffusion or count of equivalent paths. Where two fragments meet, a constant is per site, and is to be multiplied by both coverages. The adsorbate's atoms vibrate harmonically on a rigid slab, with imaginary modes and those under 50 cm⁻¹ raised to that, which understates the entropy of what is loosely bound.", "°C": [200, 300, 400], "forward": {"rev-vdW-DF2_zero_point_change_to_the_top_eV": -0.15, "rev-vdW-DF2_prefactor_over_the_top_at_300_°C_per_s": "1.0e+13", "log10_rate_constant_per_s": {"rev-vdW-DF2": [-0.5, 1.9, 3.6], "r²SCAN+rVV10": [-2.2, 0.5, 2.4], "optB88-vdW": [-0.3, 2.1, 3.8], "RPBE": [-0.9, 1.6, 3.4], "range": [1.9, 1.6, 1.4], "range_without_RPBE": [1.9, 1.6, 1.4]}}, "backward": {"rev-vdW-DF2_zero_point_change_to_the_top_eV": -0.14, "rev-vdW-DF2_prefactor_over_the_top_at_300_°C_per_s": "2.9e+12", "log10_rate_constant_per_s": {"rev-vdW-DF2": [0.6, 2.7, 4.2], "r²SCAN+rVV10": [-0.4, 1.9, 3.5], "optB88-vdW": [0.7, 2.8, 4.2], "RPBE": [-1.3, 1.1, 2.8], "range": [2.0, 1.7, 1.4], "range_without_RPBE": [1.1, 0.9, 0.7]}}}, "in_rev-vdW-DF2": {"apart": {"cyclo[C(CHCH)CCCHCH]*": "C to 3 Ru; C to 1 Ru (×3); C to 2 Ru (×2)", "O*": "O to 2 Ru", "cyclo[C(CHC)CCCHCH]*": "C to 3 Ru (×2); C to 1 Ru (×4); C to 2 Ru", "OH*": "O to 2 Ru"}, "along_the_path": {"before": {"eV_against_the_top_on_the_structures_mesh": -0.98, "parting_C1–H2_Å": 1.12, "forming_H2–O12_Å": 3.16, "bonded": "C to 3 Ru; C to 1 Ru (×2); C to 2 Ru (×2); O to 2 Ru"}, "top": {"eV_against_the_top_on_the_structures_mesh": 0.0, "parting_C1–H2_Å": 1.32, "forming_H2–O12_Å": 1.36, "bonded": "C to 3 Ru; C to 1 Ru (×3); C to 2 Ru (×2); O to 2 Ru"}, "after": {"eV_against_the_top_on_the_structures_mesh": -0.86, "parting_C1–H2_Å": 2.65, "forming_H2–O12_Å": 0.98, "bonded": "C to 3 Ru; C to 1 Ru (×3); C to 2 Ru (×2); O to 2 Ru"}}, "at_the_top": {"bonds_to_the_slab_Å": {"C1–Ru(s)": [2.08, 2.19, 2.23], "C3–Ru(s)": [2.18], "C6–Ru(s)": [2.03, 2.11], "C7–Ru(s)": [2.09, 2.23], "C8–Ru(s)": [2.45], "C10–Ru(s)": [2.24], "O12–Ru(s)": [1.98, 2.03]}, "own_bonds_Å": {"C1–H2": 1.32, "C1–C3": 1.46, "C3–C5": 1.46, "C5–C6": 1.46, "C6–C7": 1.48, "C7–C8": 1.46, "C5–C10": 1.47, "C8–C10": 1.44}, "bader_charge_e": -1.92, "bader_charges_e": {"C1": -0.55, "C3": -0.1, "C5": -0.06, "C6": -0.32, "C7": -0.3, "C8": -0.1, "C10": -0.13, "O12": -0.9}, "work_function_eV": {"clean": 4.87, "with_it": 4.67}, "d_band_centre_of_the_bonded_atoms_when_clean_eV": -1.45, "largest_move_of_a_slab_atom_Å": 0.13, "wavenumbers_cm-1": "1453i 151 202 227 236 251 310 321 360 373 455 497 521 533 566 600 665 752 787 805 829 942 978 1005 1032 1064 1077 1109 1115 1223 1266 1298 1323 2993 3054 3071", "structure_Å": "C1 0.00 0.00 0.42; H2 0.80 0.95 0.88; C3 -0.27 -1.19 1.21; H4 -0.92 -1.09 2.09; C5 0.35 -2.50 1.04; C6 1.65 -2.89 0.50; C7 1.77 -4.36 0.52; C8 0.55 -4.86 1.13; H9 0.41 -5.87 1.52; C10 -0.31 -3.75 1.44; H11 -1.13 -3.79 2.16; O12 2.01 1.54 1.09; Ru(s) 0.84 0.13 -1.47; Ru(s) -1.25 -1.45 -0.71; Ru(s) -1.45 1.23 -0.65; Ru(s) 1.13 -2.56 -1.52; Ru(s) 3.47 -2.29 -0.16; Ru(s) 1.43 -5.27 -1.48; Ru(s) 3.66 -4.99 -0.11; Ru(s) -0.98 -4.18 -0.65; Ru(s) 2.79 3.02 -0.06; Ru(s) 3.14 0.42 -0.09"}}, "run_times": ["a search for a fragment's poses with the learned potential PET-MAD (91 atoms): 721 s on 16 vCPUs (AMD EPYC).", "a search for a step's saddles with the learned potential PET-MAD (92 atoms): 2,211 s on 16 vCPUs (Intel Xeon).", "rev-vdW-DF2 search for a saddle and its ends in our DFT code, with the learned potential PET-MAD choosing the steps, 2 runs (92 atoms): 1,268 to 2,509 s each on 16 vCPUs (Intel Xeon).", "rev-vdW-DF2 relaxation of a slab in our DFT code (80 atoms): 45 s on 16 vCPUs (AMD EPYC).", "rev-vdW-DF2 single point on a slab in our DFT code, with a search for lower electronic states, 3 runs (80 to 92 atoms): 29 to 871 s each on 16 vCPUs (AMD EPYC, Intel Xeon).", "r²SCAN+rVV10 single point on a slab in our DFT code, with a search for lower electronic states, 2 runs (80 to 92 atoms): 156 to 313 s each on 16 vCPUs (AMD EPYC).", "optB88-vdW single point on a slab in our DFT code, with a search for lower electronic states, 2 runs (80 to 92 atoms): 54 to 243 s each on 16 vCPUs (AMD EPYC, Intel Xeon).", "RPBE single point on a slab in our DFT code, with a search for lower electronic states, 2 runs (80 to 92 atoms): 37 to 147 s each on 16 vCPUs (AMD EPYC, Intel Xeon).", "searches for saddles and their ends with a learned potential, and not DFT (92 atoms): 22 s on one shared H100.", "rev-vdW-DF2 force constants of an adsorbate by finite differences in our DFT code, 2 runs (92 atoms): 927 to 1,610 s each on 16 vCPUs (AMD EPYC, Intel Xeon)."]}